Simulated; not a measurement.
{"formula": "RbH5P2O8", "space_group": "C2/c", "property": "Bader charges", "method": {"name": "r²SCAN, with Bader's analysis of the density", "program": "our DFT code", "known_error": "In our tests on over 100 crystals, our DFT code's and VASP's mean charges of an element differed by 0.01 e in the median, and by about 0.3 e at most, in perchlorates, where our DFT code's match a calculation with all the electrons."}, "notes": ["Sites are numbered by element in the order of the structure's list, and are given only where an element's atoms differ by 0.05 e or more.", "A Bader charge is not an oxidation state: in a salt it's usually smaller, and in an alloy it also counts how the atoms share the space.", "Our own script averages the atoms' charges, and gives any maximum of the density on a bond between two like atoms of a non-metal or metalloid to those atoms.", "The remaining notes are on the crystal's structure and ground state.", "The gap in r²SCAN is typically 20 to 30% too narrow, by our tests."], "values": {"mean_charges_e": {"Rb": 0.92, "H": 0.67, "P": 3.88, "O": -1.5}, "charges_of_unlike_sites_e": {"O1": -1.52, "O2": -1.47, "O3": -1.49, "O4": -1.53}, "mean_basin_volumes_Å3": {"Rb": 28.3, "H": 1.3, "P": 2.9, "O": 18.0}}, "structure": {"cell": {"a": 10.263, "b": 7.778, "c": 9.578, "beta": 102.03}, "sites": [["Rb", "4a", 0, 0, 0], ["H", "4e", 0, 0.304, 0.25], ["H", "8f", 0.1574, 0.4599, 0.4804], ["H", "8f", 0.181, 0.2619, 0.8209], ["P", "8f", 0.1822, 0.4469, 0.1981], ["O", "8f", 0.0819, 0.2994, 0.1777], ["O", "8f", 0.1497, 0.4153, 0.5766], ["O", "8f", 0.179, 0.1311, 0.8136], ["O", "8f", 0.1897, 0.4573, 0.8368]], "relaxed_in": "r²SCAN", "starting_structure": "a calculated one from the Materials Project"}, "ground_state": {"method": "r²SCAN", "program": "our DFT code", "energy_above_hull_meV_per_atom": 0, "magnetic_order": "none"}, "run_times": {"this_property": ["Our DFT code, r²SCAN single point with Bader charges (32 atoms, 108 k-points): 22 s on 16 vCPUs (AMD EPYC)."]}}